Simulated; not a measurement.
{"formula": "BaMg2P2", "space_group": "P-3m1", "property": "point defect", "of": {"defect": "Mg vacancy"}, "method": {"name": "HSE06 supercell at one k-point, with the atoms held where r²SCAN+rVV10 left them after a search in PBEsol, and corrected for its size", "program": "VASP 6.6.1, with our DFT code for the band gap and the permittivities, and pydefect 0.10.1 for the correction", "known_error": "This sort of defect wasn't checked systematically, but donors' levels deeper than 0.1 eV were 0.3 eV from measured ones on average, and anion vacancies' 0.5 eV; it binds localised holes less deeply than our study in r²SCAN, by up to 2 eV in the widest gaps."}, "notes": ["Charges from +4 to −2 were calculated, in a supercell of 50 atoms whose images lie 10.7 Å apart. There, at one mean-value k-point, away from Γ, VASP relaxed 32 defect structures with PBEsol, and then, with r²SCAN+rVV10, the best at each charge that the defect held. A relaxation stops, often at its first step in the second functional, once it is predicted to gain under 4 meV more in the first or 8 meV in the second, and that gain is counted. One that runs out of steps may have up to 50 meV left. The size correction (after Kumagai and Oba) uses a static permittivity of 13.3 to 15.6 by axis.", "At a charge of 0 or above, the vacancy's holes can bond the anions around it in many ways. So further starting structures brought those anions together, or moved one towards the empty site. The most promising new structures, if any, were also relaxed in r²SCAN+rVV10, and count where it finds them clearly lower. A still lower one isn't ruled out.", "The remaining notes are on the crystal's structure and ground state.", "The gap in r²SCAN+rVV10 is typically 20 to 30% too narrow, by our tests."], "caution": "Some of these results are doubtful; see the notes after them.", "values": {"host_band_gap_eV": 1.79, "stable_charges": null, "transition_levels": [{"charges": "+4/+3", "above_valence_band_eV": 0.35, "below_conduction_band_eV": 1.44}, {"charges": "+3/-1", "above_valence_band_eV": null, "below_conduction_band_eV": null}, {"charges": "-1/-2", "above_valence_band_eV": 0.62, "below_conduction_band_eV": 1.17}]}, "structure": {"cell": {"a": 4.354, "c": 7.581}, "sites": [["Ba", "1a", 0, 0, 0], ["Mg", "2d", "1/3", "2/3", 0.3772], ["P", "2d", "1/3", "2/3", 0.7231]], "relaxed_in": "r²SCAN+rVV10", "starting_structure": "a calculated one from the Materials Project"}, "ground_state": {"method": "r²SCAN+rVV10", "program": "our DFT code", "energy_above_hull_meV_per_atom": 0, "magnetic_order": "none"}, "notes_on_the_results": {"notes": ["VASP then ran HSE06 on eight of the defect's structures and on the perfect cell, with the atoms held. Those are the states that were stable in r²SCAN or might become so, and the hybrid hasn't tested any other charge. The valence-band top is the perfect cell's highest level, moved by r²SCAN's step from its k-point to the true top, and the gap of 1.8 eV is HSE06's by our DFT code.", "The study in r²SCAN has these doubts. The closed shell at a charge of +2 came out unstable beside a stable open one, from whose structure it wasn't started. So a lower form or spin of it may have been missed, and its energy and levels aren't settled. Whether a charge more positive than 0 is stable isn't known, since that turns on an energy that this method can't give. The hybrid ran only on its structures, so a level beside a charge of +2 isn't settled here either.", "As the Fermi level rises through the gap, the defect's charge seems to go from +4 to +3, then −1, then −2. (+4/+3) lies 0.35 eV above the valence-band top and 1.44 eV below the conduction-band bottom. (+3/−1) isn't settled, and came out 0.53 eV above the valence-band top and 1.25 eV below the conduction-band bottom. It takes more than one electron at once (negative U), and there the charge +2 lies 0.21 eV higher, +1 lies 0.55 eV higher and 0 lies 0.44 eV higher. (−1/−2) lies 0.62 eV above the valence-band top and 1.17 eV below the conduction-band bottom.", "Counting from the valence-band top, the study from r²SCAN+rVV10's energies, in the same gap, has (+4/+3) at 0.25 eV; (+3/−1) unsettled at 0.44 eV; (−1/−2) at 0.76 eV. That study's energy at a charge of −1 isn't plain r²SCAN's, whose self-interaction tends to spread a carrier. The trapped hole's energy is taken from its orbital, as calculated in the same structure without that carrier. Not all of that study's levels are settled.", "At a charge of −2, its 4 nearest P (at first 2.63 Å away) move about 0.2 Å outwards, and its 3 nearest Mg (at first 3.13 Å away) move about 0.25 Å inwards. At a charge of −1, with one unpaired electron and 62% of the atoms' spin on one P, its 4 nearest P (at first 2.63 Å away) move about 0.15 Å outwards, and its 3 nearest Mg (at first 3.13 Å away) move about 0.15 Å inwards. At a charge of +3, with one unpaired electron, one P atom nearby moves 2.7 Å, into the empty site, and then has 3 P at 2.29 to 2.33 Å. At a charge of +4, one P atom nearby moves 2.7 Å, into the empty site, and then has 3 P at 2.29 Å.", "With self-interaction taken out, the study in r²SCAN traps a hole 0.76 eV from the valence-band top, at a charge of −1. Methods can differ by half an eV or more on such a carrier, even on one structure.", "At a charge of +3 and +4 it has in effect become P on Mg's site beside a vacancy of P. No barrier to that change was calculated, so a plain vacancy may persist, with other levels. Only the nearest neighbours are listed, so longer bonds may be left out."]}, "run_times": {"this_property": ["Our DFT code, r²SCAN single point, 2 runs (5 atoms): 5 s (81 k-points) and 7 s (375 k-points) on 4 vCPUs (AMD EPYC).", "Our DFT code, r²SCAN single point with band energies, 4 runs (5 atoms): from 4 s (81 k-points, bands at 12 k-points) to 7 s (81 k-points, bands at 68 k-points) on 4 vCPUs (AMD EPYC), summing to 23 s.", "Our DFT code, HSE06 single point (5 atoms, 144 k-points): 18 s on 16 vCPUs (AMD EPYC).", "Our DFT code, r²SCAN DFPT Γ-point phonons, permittivity and Born charges with their ground state (5 atoms, 144 k-points, further k-points of its own for the field's response): 20 s on 16 vCPUs (AMD EPYC).", "pydefect, finite-size charge corrections, 46 runs: 2 to 5 s each on 4 vCPUs, summing to 1.9 min.", "Its runs, timed or not, include those on the perfect crystal, and the semilocal search for the defect's structures."]}}